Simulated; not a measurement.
{"formula": "Na2Ga2TeSe3", "space_group": "C2", "property": "spin–orbit splittings at the band edges", "method": {"name": "r²SCAN with spin–orbit coupling", "program": "dft", "known_error": "In our tests on 11 semiconductors with no atom heavier than tellurium, r²SCAN's split-off energies were typically 5% under the measured ones (in Carrier and Wei, arXiv:cond-mat/0403409), while its gaps are usually too narrow, and its spin splittings have had only one test against measurement (Sakano et al., arXiv:1205.3005)."}, "notes": ["The bands, and so the gap, were made self-consistent with spin–orbit coupling, with no atom moved.", "Coordinates of k are in the reciprocal axes of the conventional cell.", "The remaining notes are on the crystal's structure and ground state.", "The gap in r²SCAN+rVV10 is typically 20 to 30% too narrow, by our tests."], "caution": "Some of these results are doubtful; see the notes after them.", "structure": {"cell": {"a": 11.492, "b": 6.699, "c": 6.849, "beta": 123.91}, "sites": [["Na", "4c", 0.1492, 0, 0.8829], ["Ga", "4c", 0.1287, 0.4694, 0.3864], ["Te", "2a", 0, 0.6793, 0], ["Se", "2b", 0, 0.2759, 0.5], ["Se", "4c", 0.2497, 0.7195, 0.6875]], "relaxed_in": "r²SCAN+rVV10", "starting_structure": "a calculated one, made by putting other elements into a structure from the Materials Project or the Crystallography Open Database and relaxing it with the learned potential PET-OMat"}, "values": {"r²SCAN_gap_without_the_coupling_eV": 2.32, "r²SCAN_gap_with_the_coupling_eV": 2.25, "valence_top_at": "near k = (0.02, 0.01, −0.03)", "conduction_bottom_at": "Γ", "valence_spin_splitting_meV": 14, "valence_spin_splitting_coefficient_α_eV_Å": 0.27, "conduction_spin_splitting_meV": 0, "conduction_spin_splitting_coefficient_α_eV_Å": 0.16}, "ground_state": {"method": "r²SCAN+rVV10", "program": "dft", "energy_above_hull_meV_per_atom": 16, "magnetic_order": "none"}, "notes_on_the_results": {"notes": ["Without the coupling, the valence edge at Γ has three levels within 583 meV. With it, the second pair of levels there lies 461 meV lower than the first, and the third 884 meV lower. The closest fit to one threefold level has a split-off energy of 520 meV. That doesn't count as a value, since levels so far apart may be unrelated, and fit by chance.", "Without the coupling, the conduction edge isn't a threefold level that lies clear of the other bands, so it gets no split-off energy.", "Spins at the valence edge: the band's two branches lie 14 meV apart. The edge lies 0.028 Å⁻¹ from Γ, where time reversal makes them meet, and 3.0 meV higher than the band there. Near Γ they part by 2αk, with a linear coefficient α of 0.27 eV Å along [1 0 3], 0.18 along [0 1 0], and next to nothing at right angles to both. The spins mix Rashba's pattern with Dresselhaus's. Their component along any one axis makes up at most 71% of their squared length, with each direction of k weighted by its splitting squared. Rashba's pattern makes up 15% of the spins' squared length, with the same weights.", "Spins at the conduction edge: the band's two branches lie within 1 meV of each other. Near Γ they part by 2αk, with a linear coefficient α of 0.16 eV Å along [1 0 1], 0.11 roughly along [0 0 1], and next to nothing at right angles to both. The spins circle round the point at right angles to k, in Rashba's pattern. Their component along any one axis makes up at most 66% of their squared length, with each direction of k weighted by its splitting squared. Rashba's pattern makes up 97% of the spins' squared length, with the same weights."]}, "run_times": {"this_property": ["r²SCAN single point, 2 runs (8 atoms): 13 s (48 k-points) and 29 s (180 k-points) on 4 vCPUs (Intel Xeon).", "r²SCAN single point with band energies, 2 runs (8 atoms, 48 k-points): 13 s (bands at 5 k-points) and 31 s (bands at 96 k-points) on 4 vCPUs (Intel Xeon).", "r²SCAN+SOC single point with band energies (8 atoms, 48 k-points, with a search for the band edges over many further k-points): 52 s on 16 vCPUs (Intel Xeon).", "Together these used 20 vCPU-minutes."]}}